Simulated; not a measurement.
{"formula": "Cs2CaU2O7", "space_group": "I4/mmm", "property": "Bader charges", "method": {"name": "r²SCAN+U (U = 1 eV on uranium), with Bader's analysis of the density", "program": "our DFT code", "known_error": "In our tests on over 100 crystals, our DFT code's and VASP's mean charges of an element differed by 0.01 e in the median, and by about 0.3 e at most, in perchlorates, where our DFT code's match a calculation with all the electrons."}, "notes": ["Sites are numbered by element in the order of the structure's list, and are given only where an element's atoms differ by 0.05 e or more.", "A Bader charge is not an oxidation state: in a salt it's usually smaller, and in an alloy it also counts how the atoms share the space.", "Our own script averages the atoms' charges, and gives any maximum of the density on a bond between two like atoms of a non-metal or metalloid to those atoms.", "The values leave out spin–orbit coupling.", "The remaining notes are on the crystal's structure and ground state.", "The ground state's moments on uranium are the spins alone, without the orbital moments that spin–orbit coupling brings. The real moments on uranium, and their order, may be quite different, or they may vanish.", "In our tests on UO₂, CeO₂ and CeF₃, the gap in r²SCAN+U was about 1 to 3 eV too narrow (against the measured gaps in Chen and Kaltsoyannis, J. Phys. Chem. C 126, 11426, 2022; Lukens et al., Chemical Science, 2023; and Itoh et al., Journal of Luminescence, 2009).", "With spin–orbit coupling a gap in r²SCAN+U is usually too narrow, so it needn't be nearer the real one than the gap without.", "r²SCAN+U can choose the wrong magnetic order, or give one to a crystal that really has none."], "structure": {"cell": {"a": 4.35, "c": 23.603}, "sites": [["Cs", "4e", 0, 0, 0.193], ["Ca", "2a", 0, 0, 0], ["U", "4e", 0, 0, 0.4109], ["O", "2b", 0, 0, 0.5], ["O", "4e", 0, 0, 0.326], ["O", "8g", 0, 0.5, 0.0757]], "relaxed_in": "r²SCAN+U (U = 1 eV on uranium)", "starting_structure": "a calculated one from the Alexandria database"}, "values": {"mean_charges_e": {"Cs": 0.84, "Ca": 1.68, "U": 2.8, "O": -1.28}, "charges_of_unlike_sites_e": {"O1": -1.22, "O2": -1.25, "O3": -1.31}, "mean_basin_volumes_Å3": {"Cs": 34.3, "Ca": 14.0, "U": 15.3, "O": 15.7}}, "ground_state": {"method": "r²SCAN+U", "program": "our DFT code", "energy_above_hull_meV_per_atom": 44, "magnetic_order": "antiferromagnetic"}, "run_times": {"this_property": ["Our DFT code, r²SCAN+U single point with Bader charges (24 atoms, 100 k-points, spin-polarised): 91 s on 16 vCPUs (Intel Xeon)."]}}